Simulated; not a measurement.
{"subject": "Si with S on 3.12% of the Si sites (1.5×10²¹ cm⁻³)", "series": ["Dopants on 3.12% of the Si sites of Si (1.5×10²¹ cm⁻³)", "S in Si"], "host": {"name": "Si", "space_group": "Fd-3m", "conventional_vectors_ang": {"a": [5.444, 0.0, 0.0], "b": [0.0, 5.444, 0.0], "c": [0.0, 0.0, 5.444]}, "about": "Its lattice was relaxed beforehand in our DFT code, with r²SCAN.", "conduction_edge_at": "0.83 of the way from Γ to X", "valence_edge_at": "Γ"}, "cell": {"about": "One neutral dopant in a periodic cell with the undoped lattice, so the dopants form an ordered array, all of them substitutional, with no pairs, clusters or compensating defects. It doesn't show whether so much can be dissolved, or how much of it would be active in a real sample. In particular, one neutral dopant can't form a negative DX centre by taking another's electron.", "formula": "Si31S", "nearest_dopants_apart_ang": 9.4, "vectors_ang": [[-5.444, 5.444, 5.444], [5.444, -5.444, 5.444], [5.444, 5.444, -5.444]]}, "structure": {"method": "r²SCAN in VASP 6.6.1 (our patched build), on a k-mesh of 3×3×3, through Γ, with our own optimiser. PBEsol first relaxed 6 starts with no symmetry in a cell of 64 atoms: the dopant on its site, with its neighbours moved out or in, with a bond broken in either of two ways, and shaken. r²SCAN then relaxed the lowest few there, each with the symmetry that it nearly had, and the best once more with no symmetry and a bond stretched. The lowest, and up to three others that might be lower at this concentration, were then relaxed in this cell. A form with less symmetry is taken only if it's lower by about 0.03 eV. In r²SCAN, a dopant whose valence differs from the replaced atom's began with a moment, and unless one is given lost it, or was lower without it. A hybrid's own relaxation, which wasn't run, might trap a carrier that this leaves free.", "known_error": "The search can miss a lower form for a dopant with two or more spare electrons. ", "site": "Si site, beside 4 Si", "point_group": "-43m", "keeps_the_site's_symmetry": true, "dopant's_move_ang": 0.0, "bonds_ang": ["Si 2.458", "Si 2.458", "Si 2.458", "Si 2.458"], "the_replaced_atom's_bonds_ang": ["Si 2.357", "Si 2.357", "Si 2.357", "Si 2.357"], "atoms_near_the_dopant_ang": ["S 0.000 0.000 0.000", "Si -1.419 1.419 1.419", "Si -1.419 -1.419 -1.419", "Si 1.419 -1.419 1.419", "Si 1.419 1.419 -1.419", "Si -0.019 -2.724 2.724", "Si -0.019 2.724 -2.724", "Si -2.724 -0.019 2.724", "Si 2.724 2.724 0.019", "Si 2.724 0.019 2.724", "Si -2.724 2.724 -0.019", "Si 0.019 2.724 2.724", "Si 0.019 -2.724 -2.724", "Si 2.724 -0.019 -2.724", "Si 2.724 -2.724 -0.019", "Si -2.724 0.019 -2.724", "Si -2.724 -2.724 0.019"]}, "lattice_strain": {"method": "r²SCAN in VASP 6.6.1 (our patched build): the doped cell's stress, less the undoped cell's and corrected for the plane waves' cutoff and the forces left on its atoms, over the host's stiffness. This is the strain that would free the cell, to first order, averaged over the dopant's orientations. It includes the free carriers' own effect. The bands below are at the undoped lattice, and the gap's further change is the undoped host's under this strain, in r²SCAN.", "known_error": "Against measured lattices, for 17 dopants in Si, Ge, diamond, GaAs, GaSb and two oxides, the median error in the strain over the dopants' density was 0.25 Å³, or 9%, with every sign right, which passed our check. In those oxides, Nb's in SrTiO₃ was 1% too large, and Sn's in In₂O₃ 37% too small. It has no layered host.", "mean_linear_strain_percent": -0.064, "linear_strain_over_the_dopants'_density_ang3": -0.41, "gap's_further_change_eV": -0.003}, "bands": {"method": "Each method is a self-consistent run in VASP 6.6.1 (our patched build) on the structure above, with a Gaussian smearing of 0.08 eV and no spin–orbit coupling. Our own script unfolds its orbitals by projecting them on the host's Bloch states. A doped cell's band edge is where most of the weight of the host's edge state has gone, so the dopant's own states may lie in the gap beyond it. Where the dopant splits degenerate states, an edge or valley is the mean of those that fold onto one k-point of the cell. Changes are from the same cell with no dopant, and an edge's own shift is against the mean potential at the cores of the host's atoms beyond the dopant's neighbours. A share on an atom is that of the weight within all the atoms' spheres. Carriers count as free where over half of their orbital (or 35%, if that gives a whole number of them) lies on the host's few states nearest the edge, or nearly all on its nearest dozen, and the edge itself holds some. Two filled orbitals that share one such state evenly count as one. The plane waves reach 330 eV, with the PAW files S_GW and Si_GW. Levels are from the doped cell's valence edge, and their ranges are over the k-points that were run. The dopant's own are the states with over a quarter of their weight on it, within the energies that were looked at. For these levels, an edge that isn't well defined is taken as the undoped cell's, aligned by the potential at the cores, or, in a cell with no free carriers or partly filled band, as its lowest empty level, if that is higher.", "known_error": "Which of a dopant's carriers are bound, and its own levels, weren't checked against measurements, and one dopant in a cell can't be a mixture of charge states. Mo on 6.25% of In₂O₃'s In sites has no free electrons here in HSE06, though measured Mo-doped films have 2 to 5×10²⁰ cm⁻³. In our tests on F in ZnO and Al in Si, a cutoff of 620 eV with finer grids moved the meta-GGAs' change of gap, Fermi level and mass by at most 1%. For Al in 54 atoms of Si, a finer k-mesh moved HSE06's by 3%, 1% and under 1%. The array's shape matters. For 147 dopants in two shapes of cell, scaled to one concentration, r²SCAN's change of gap differed by a median of 0.012 eV (28% of it), and for one in ten by over 0.04 eV, or more than its own size.", "HSE06, a screened hybrid": {"k_mesh": "2×2×2, shifted off Γ", "spin": "It was run without spin.", "outcome": "The dopant mixes so strongly with the host's conduction band that its electrons are neither clearly free nor clearly bound, so they are given no number, Fermi level or mass.", "undoped_gap_eV": 1.142, "conduction_edge": {"note": "It isn't well defined, since the dopant spreads its weight over levels that lie well apart.", "split_between": [{"shift_eV": -0.438, "weight_percent": 57}, {"shift_eV": 0.209, "weight_percent": 37}]}, "valence_edge": {"shift_eV": -0.188, "weight_kept_percent": 92, "on_the_dopant_percent": 2.8}, "gap_between_the_cell's_filled_and_empty_bands_at_the_k_points_run_eV": -0.027, "impurity_bands_in_the_gap": [{"range_at_its_few_k_points_eV": [0.59, 1.41], "on_the_dopant_percent": 13, "on_its_neighbours_percent": 32, "can_hold_electrons": 2}], "energies_looked_at_eV": [-1.0, 3.4], "notes": ["The cell's own gap is negative, as its filled and empty bands overlap.", "Its k-mesh is too coarse to give a wide band's mean level or filling, and may part one such band into several entries."]}, "r²SCAN, a meta-GGA": {"k_mesh": "6×6×6, shifted off Γ", "spin": "It was run without spin.", "outcome": "The dopant mixes so strongly with the host's conduction band that its electrons are neither clearly free nor clearly bound, so they are given no number, Fermi level or mass.", "undoped_gap_eV": 0.779, "conduction_edge": {"note": "It isn't well defined, since the dopant spreads its weight over levels that lie well apart.", "split_between": [{"shift_eV": -0.325, "weight_percent": 62}, {"shift_eV": 0.244, "weight_percent": 31}]}, "valence_edge": {"shift_eV": -0.188, "weight_kept_percent": 91, "on_the_dopant_percent": 3.1}, "gap_between_the_cell's_filled_and_empty_bands_at_the_k_points_run_eV": -0.098, "impurity_bands_in_the_gap": [{"mean_eV": 0.91, "range_eV": [0.38, 1.15], "filled_percent": 94, "on_the_dopant_percent": 15, "on_its_neighbours_percent": 36, "can_hold_electrons": 2}], "energies_looked_at_eV": [-1.0, 2.9], "notes": ["The cell's own gap is negative, as its filled and empty bands overlap."]}, "TASK, a meta-GGA made for band gaps": {"k_mesh": "6×6×6, shifted off Γ", "spin": "It was run without spin.", "outcome": "The dopant mixes so strongly with the host's conduction band that its electrons are neither clearly free nor clearly bound, so they are given no number, Fermi level or mass.", "undoped_gap_eV": 1.024, "conduction_edge": {"note": "It isn't well defined, since the dopant spreads its weight over levels that lie well apart.", "split_between": [{"shift_eV": -0.409, "weight_percent": 57}, {"shift_eV": 0.23, "weight_percent": 36}]}, "valence_edge": {"shift_eV": -0.207, "weight_kept_percent": 92, "on_the_dopant_percent": 3.2}, "gap_between_the_cell's_filled_and_empty_bands_at_the_k_points_run_eV": -0.039, "impurity_bands_in_the_gap": [{"mean_eV": 1.1, "range_eV": [0.54, 1.35], "filled_percent": 96, "on_the_dopant_percent": 15, "on_its_neighbours_percent": 36, "can_hold_electrons": 2}], "energies_looked_at_eV": [-1.1, 3.2], "notes": ["The cell's own gap is negative, as its filled and empty bands overlap."]}, "LAK, a meta-GGA made for gaps and bonding": {"k_mesh": "6×6×6, shifted off Γ", "spin": "It was run without spin.", "outcome": "The dopant mixes so strongly with the host's conduction band that its electrons are neither clearly free nor clearly bound, so they are given no number, Fermi level or mass.", "undoped_gap_eV": 1.137, "conduction_edge": {"note": "It isn't well defined, since the dopant spreads its weight over levels that lie well apart.", "split_between": [{"shift_eV": -0.369, "weight_percent": 57}, {"shift_eV": 0.211, "weight_percent": 36}]}, "valence_edge": {"shift_eV": -0.186, "weight_kept_percent": 92, "on_the_dopant_percent": 2.9}, "gap_between_the_cell's_filled_and_empty_bands_at_the_k_points_run_eV": -0.001, "impurity_bands_in_the_gap": [{"mean_eV": 1.18, "range_eV": [0.7, 1.4], "filled_percent": 97, "on_the_dopant_percent": 15, "on_its_neighbours_percent": 39, "can_hold_electrons": 2}], "energies_looked_at_eV": [-1.0, 3.2], "notes": ["The cell's own gap is negative, as its filled and empty bands overlap."]}}, "run_times": ["PBEsol relaxation of a doped cell in VASP, 6 runs (64 atoms): 230 to 721 s each on 8 vCPUs (AMD EPYC, Intel Xeon).", "r²SCAN relaxation of a doped cell in VASP, 2 runs (64 atoms): 437 to 703 s each on 16 vCPUs (Intel Xeon).", "r²SCAN relaxation of a doped cell in VASP (64 atoms): 1,414 s on 32 vCPUs (Intel Xeon).", "r²SCAN relaxation of a doped cell in VASP (32 atoms): 279 s on 8 vCPUs (AMD EPYC).", "r²SCAN bands of the doped cell in VASP (32 atoms): 569 s on 8 vCPUs (AMD EPYC).", "r²SCAN stress of the doped cell in VASP (32 atoms): 544 s on 8 vCPUs (Intel Xeon).", "r²SCAN stress of the undoped cell in VASP (32 atoms): 367 s on 8 vCPUs (AMD EPYC).", "r²SCAN bands of the undoped cell in VASP (32 atoms): 547 s on 8 vCPUs (AMD EPYC).", "r²SCAN bands of the undoped cell with carriers in a uniform background in VASP (32 atoms): 568 s on 8 vCPUs (AMD EPYC).", "TASK bands of the doped cell in VASP (32 atoms): 395 s on 8 vCPUs (AMD EPYC).", "TASK bands of the undoped cell in VASP (32 atoms): 342 s on 8 vCPUs (AMD EPYC).", "TASK bands of the undoped cell with carriers in a uniform background in VASP (32 atoms): 289 s on 8 vCPUs (AMD EPYC).", "LAK bands of the doped cell in VASP (32 atoms): 447 s on 8 vCPUs (AMD EPYC).", "LAK bands of the undoped cell in VASP (32 atoms): 285 s on 8 vCPUs (Intel Xeon).", "LAK bands of the undoped cell with carriers in a uniform background in VASP (32 atoms): 294 s on 8 vCPUs (Intel Xeon).", "HSE06 bands of the doped cell in VASP (32 atoms): 580 s on 16 vCPUs (AMD EPYC).", "HSE06 bands of the undoped cell in VASP (32 atoms): 469 s on 16 vCPUs (AMD EPYC).", "HSE06 bands of the undoped cell with carriers in a uniform background in VASP (32 atoms): 510 s on 16 vCPUs (AMD EPYC)."]}